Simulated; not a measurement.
{"formula": "MgWO4", "space_group": "C2/c", "property": "refractive index and optical absorption", "method": {"name": "r²SCAN+rVV10 by independent particles, moved to HSE06's gap, without excitons, local fields, phonons or spin–orbit coupling", "program": "dft", "known_error": "In our tests on 54 crystals with direct gaps over 1.2 eV, it missed the refractive index measured below the gap by 3% on average, while Abbe numbers were about a quarter too high, and absorption near the edge was often only half the measured."}, "notes": ["Local fields would lower the index and the absorption most for light polarised perpendicular to its layers. In our tests on four layered semiconductors, that index less the one within the layers was 0.2 to 0.6 too high, so a large birefringence may be half the real one, and a small one many times too small or of the wrong sign. If p, d or f levels of W form a band edge, spin–orbit coupling mixes them, which can brighten a weak or forbidden transition, though not one that parity forbids, and can shrink the spread between polarisations.", "The onsets share the error of HSE06's gap. In our tests on 35 oxides of early transition metals to which it gave over 4 eV, HSE06's gap was always wider than the measured one, mostly an edge of absorption, by 1.0 eV on average.", "The remaining notes are on the crystal's structure and ground state.", "In a wide-gap oxide of Ti, V, Nb, Ta, Mo or W, the gap in r²SCAN+rVV10 is typically 0 to 15% below the measured edge of absorption, by our tests."], "caution": "The crystal's structure or ground state is in some doubt; see the notes after the results.", "values": {"refractive_index_at_long_wavelengths": 2.01, "electronic_permittivity": 4.02, "refractive_index_at_589_nm": 2.05, "refractive_index_at_589_nm_by_polarisation": {"along b": 1.97, "nearly perpendicular to the ab plane": 2.0, "at 9° from a": 2.16}, "birefringence_at_long_wavelengths": 0.181, "birefringence_at_589_nm": 0.194, "abbe_number": 35, "onset_of_direct_absorption_at_1_per_μm_eV": 5.49, "onset_above_band_gap_eV": 0.17, "onset_of_direct_absorption_at_10_per_μm_eV": 5.85, "direct_absorption_at_589_nm_per_μm": 0, "efficiency_of_an_ideal_solar_cell_0.5_μm_thick_by_direct_absorption_percent": 0.0}, "measured": ["Measured on MgWO4 (P2/c): refractive index 1.988 (at 633 nm, least principal value, prism coupler).", "Measured on MgWO4 (P2/c): refractive index 2.2027 (at 633 nm, greatest principal value, prism coupler).", "Measured on MgWO4 (P2/c): refractive index 2.0478 (at 633 nm, middle principal value, prism coupler)."], "structure": {"cell": {"a": 6.27, "b": 12.001, "c": 4.829, "beta": 129.65}, "sites": [["Mg", "4e", 0, 0.0942, 0.25], ["W", "4e", 0, 0.5966, 0.25], ["O", "8f", 0.2202, 0.3173, 0.7383], ["O", "8f", 0.2396, 0.4587, 0.227]], "relaxed_in": "r²SCAN+rVV10", "starting_structure": "a calculated one from the Alexandria database"}, "ground_state": {"method": "r²SCAN+rVV10", "program": "dft", "energy_above_hull_meV_per_atom": 81, "magnetic_order": "none"}, "notes_on_the_results": {"notes": ["Every transition is moved up by 1.09 eV, which makes the least direct gap 5.32 eV, as in HSE06. That is also its band gap.", "The transition across r²SCAN+rVV10's least direct gap, at Γ, is forbidden or nearly so: its Kane energy 2|p|²/m is under 0.01 eV. The first transition at that point whose mean Kane energy is 1 eV or more lies 0.58 eV higher.", "Some polarisation reaches 1 per μm at 5.44 eV, and at 5.72 eV all of them do, a spread of 0.28 eV. The first polarisation lies at 23° from c and the last at 61° from a, 89° apart.", "Up to 12 eV, the mean ε₂, smoothed by 0.1 eV, has peaks of 6.8 at 7.1 eV, 4.5 at 9.7 eV and 5.8 at 11.0 eV.", "The remaining notes are on the crystal's structure and ground state.", "The crystal lies 81 meV per atom above another structure of this formula, a measured one (COD 9013903) in space group P2/c."]}, "run_times": {"this_property": ["HSE06 single point with band energies (12 atoms, 45 k-points, bands at 8 k-points): 17 s on 16 vCPUs (AMD EPYC).", "r²SCAN+rVV10 single point with independent-particle optics, 2 runs (12 atoms, 128 k-points): 19 s (1 k-point for the optics, 30 empty bands) and 3.9 min (43 empty bands, k·p interpolation between the k-points) on 4 vCPUs (AMD EPYC).", "Together these used 21 vCPU-minutes."]}}